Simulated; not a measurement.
{"formula": "TiCuZnGa", "space_group": "Pmmm", "property": "plasma frequency and Fermi velocity", "method": {"name": "r²SCAN", "program": "The DFT code and BoltzTraP2 26.3.1", "known_error": "In our tests on 28 metals, its plasma frequencies missed the measured ones by 13% in the median and were mostly too high, most of all in the magnets Fe and FeSn, at 1.7 and 2.6 times the measured."}, "notes": ["BoltzTraP2 interpolated the bands from 5373 irreducible k-points. The sums over the Fermi surface are at 300 K, without spin–orbit coupling. The plasma frequency is Drude's, unscreened. All electrons are taken to have one mean free path λ, which isn't calculated. Correlations that make electrons heavier are left out.", "These are the figures of the magnetic order that is given, and can change much with that order."], "caution": "The crystal's structure or ground state is in some doubt; see the notes after the results.", "values": {"plasma_frequency_eV": 3.45, "rms_fermi_velocity_1e5_m_per_s": 3.33, "resistivity_times_mean_free_path_1e-16_ohm_m2": 16.4, "lowest_plasma_frequency_eV": 3.25, "highest_plasma_frequency_eV": 3.61, "resistivity_times_mean_free_path_along_best_axis_1e-16_ohm_m2": 13.6, "resistivity_times_mean_free_path_along_worst_axis_1e-16_ohm_m2": 19.6}, "structure": {"cell": {"a": 3.784, "b": 3.79, "c": 3.946}, "sites": [["Ti", "1a", 0, 0, 0], ["Cu", "1g", 0, 0.5, 0.5], ["Zn", "1d", 0.5, 0, 0.5], ["Ga", "1f", 0.5, 0.5, 0]], "relaxed_in": "r²SCAN", "starting_structure": "a calculated one from the Alexandria database"}, "ground_state": {"method": "r²SCAN", "program": "dft", "energy_above_hull_meV_per_atom": 56, "magnetic_order": "antiferromagnetic", "kind_of_order_is_decided_in_this_method": false}, "notes_on_the_results": {"notes": ["The plasma frequency is 3.61 eV along c, 3.48 along a and 3.25 along b, with a root mean square of 3.45. On their own k-mesh, these sums have 0.58 states per eV and atom at the Fermi level.", "The resistivity times λ is 13.6 × 10⁻¹⁶ Ω m² along c, 17.0 along a and 19.6 along b, with a harmonic mean of 16.4.", "The remaining notes are on the crystal's structure and ground state.", "The magnetic order is undecided, since the lowest states are too close to rank with confidence. Only some starts reach its moments, and DFT often gives such a metal moments that the real one lacks, so this one's may not be real."]}, "run_times": {"this_property": ["r²SCAN single point with band energies, 16 runs (8 atoms, 2,025 k-points, spin-polarised): from 23 s (bands at 280 k-points) to 51 s (bands at 896 k-points) on 16 vCPUs (AMD EPYC), summing to 9.8 min.", "BoltzTraP2, band interpolation and Boltzmann transport, 4 runs (8 atoms, 12 bands): from 10 s (280 irreducible k-points) to 34 s (1,963 irreducible k-points) on 4 vCPUs (AMD EPYC), summing to 68 s.", "BoltzTraP2, band interpolation and Boltzmann transport (8 atoms, 12 bands, 5,373 irreducible k-points): 94 s on 32 vCPUs (Intel Xeon).", "Together these used 3.5 vCPU-hours."]}}